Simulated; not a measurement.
{"property": "capture of carriers at a defect's level", "host": "crystalline InGaZnO₄, with Ga and Zn ordered in rows", "formula": "InGaZnO4", "space_group": "P2/m", "defect": "F on a site of O next to N on a site of O", "symbol": "F_O–N_O", "level": "(+1/0)", "lies_on": "site 3 of O's 4 kinds (2 Ga and 2 Zn at a mean 2.03 Å in the crystal) and site 4 of O's 4 kinds (3 In and 1 Zn at a mean 2.12 Å in the crystal)", "method": "Every value is calculated by DFT, and not measured, in our plane-wave PAW DFT code. Each is under its method's name: the screened hybrid HSE06; DD-r²SCAN, which is r²SCAN with a share of 1/ε∞ = 0.247 of unscreened exact exchange; the middle-range hybrid HISS; or plain r²SCAN, whose gap is too narrow. The cell has 168 sites, on r²SCAN's lattice, with one mean-value k-point and smooth cutoffs centred on 510 eV (HSE06 and HISS) and 570 eV (DD-r²SCAN and r²SCAN). Each charge's start came from a search of many sites, shapes and spins in r²SCAN and HSE06, on an earlier build. HSE06 relaxed those starts. To find two states that a downhill path joins, one charge's structure is then given the other charge and relaxed. Each method relaxed both states at those spins, and followed each along the line through the minima, with closed shells kept unpolarised. Lower electronic states were searched for at both minima's structures, and not at the other points. The points take a looser SCF tolerance than the default, which moved a test's energy by under 0.2 meV. Where the carrier leaves its orbital on the defect, the difference of the two curves is extended as a straight line. Levels have Kumagai and Oba's correction (Phys. Rev. B 89, 195205), and count from that method's own band edges. The ions beyond the cell are added, as a second vibration that a point charge displaces, to the relaxation energies, Huang–Rhys factors, light, barriers and cross-sections. Cross-sections follow Alkauskas, Yan and Van de Walle (Phys. Rev. B 90, 075202), on each method's anharmonic curves. All take HSE06's electron–phonon coupling with the bands within 26 meV of the edge, uncorrected for the cell's charge, and a point charge's Sommerfeld factor at HSE06's harmonic mean mass. That analysis is by our own code. There is no spin–orbit coupling, dispersion term, vibrational entropy or narrowing of the gap by vibrations.", "lab_check": {"result": "This kind missed most of the marks that were set before it was compared with measurements. Only its levels passed. The figures are HSE06's, mostly for Si, Ge and GaN, and no gate oxide or silicon nitride was checked.", "levels": "Passed in HSE06 and DD-r²SCAN, and missed in the other two. 55 of 57 were found, and missed by 0.13 eV on average (10% of the gap), and by up to 0.67. DD-r²SCAN's missed by 0.13, HISS's by 0.18 and r²SCAN's by 0.28. Differences within a host missed by 0.14 eV, which is 90% of their mean size, though those over 0.2 eV had the right sign in 93% of pairs. The only three in oxides (Ga₂O₃ and ZnO) were all about 0.4 eV too shallow (34 to 71% of their depth). HSE06's gaps of GaN and AlN are 8% too narrow, and the other hybrids' 5 to 16% too wide. Oxides' gaps may be further off.", "relaxation_energies": "Missed. 20 were too large by 0.17 eV on average (53% of the measured mean), as an offset and not a factor, and the other hybrids' were larger still. In GaN about 0.07 eV of that comes from how the measured ones are defined. Changes within a host were good to 28%, and those over 0.1 eV had the right sign in 96% of pairs. Ten phonon energies were 37% too low, largely as they leave out the ions beyond the cell.", "light": "Missed. All 16 energies were too low, by 0.45 eV on average (17%; DD-r²SCAN's missed by 12% and HISS's by 11%) and by up to 1.3 in ZnO, though changes over 0.2 eV within a host all had the right sign. Ten widths in GaN were within 11% on average, but their order was unreliable.", "cross_sections": "Missed badly. 30 of 44 got a value. The 16 that release under three times their relaxation energy were off by a median factor of 10, and by up to 10⁵. The other 14 were off by a median factor of about 6,000, and by up to 10¹⁰ or more, nearly all too low, as were all 7 at attractive centres.", "barriers": "Missed. The cross-sections' own had a value for only 11, which missed by 0.02 eV on average, or as much as their size. Of the 16 classical barriers on the curves, 8 were under 0.1 eV, and the rest were 0.12 to 2.3 eV. So a high barrier or a small cross-section here doesn't show that the real capture is slow."}, "known_error": "A random sample, of 69 levels of 25 defects, was repeated in HSE06 in a cell about twice as large, at one k-point. In gaps over 2 eV the levels moved by 0.3% of the gap on average, the relaxation energies by 1.5% of their mean and the barriers by 5% of theirs. In narrower gaps those were 1.3%, 7% and 27%, the last mostly in a few cases. Cross-sections typically moved under twofold, but at worst by over 10⁵ (in Ge). By the later, fuller set of those repeats, about one in nine distances between the minima, and one in seven Huang–Rhys factors, moved by 10% or more. Searching 26 crossings in all coordinates changed their barriers by about 20% of their mean, and lowered 5 by over 0.1 eV. In a small cell, VASP's HSE06 repeated 172 sums of the two relaxation energies to 0.3% of their mean in the wider gaps, and to 0.5% in the narrower. In one more it ended in another electronic state, and was 55% higher. A barrier that rests on an extended curve is rough. Searching 61 defects again, with three times the random moves, found a lower state at 7 of their 183 stable charges (4%).", "definitions": "Q is the mass-weighted distance along the straight line from the higher charge's minimum (x = 0) to the lower's (x = 1). A charge's relaxation energy is its energy at the other's structure above its own minimum. Its phonon energy is from the cell's curvature along Q about that minimum, and its Huang–Rhys factor counts the phonons in its relaxation. A barrier on the curves is the least classical energy at which the two states meet, with the carrier at its band's edge. Tunnelling or a crossing off the line can make a real activation energy far lower, and a repulsive centre's field adds to it. Marcus's is (released − λ)²/4λ, for the mean relaxation energy λ, where the two are within twofold. A capture is inverted if it releases more than the final charge's relaxation energy. Light's energies are vertical ones, between the level and that band's edge. They're given where they lie in the gap and both charges keep the carrier on the defect, and don't show that it glows. A width is at half height, for a Gaussian. It takes one vibration along the line for all those in the cell, and so is narrower than they would give wherever soft and stiff ones both take part. A cross-section is for direct capture by many phonons alone, into one final structure, and is the coefficient over √(3kT/m), with the density-of-states mass. It leaves out capture through excited or hydrogen-like states, other vibrations, Auger capture and light, so a real one can be far larger. The carrier is taken to be in its band, though many oxides trap holes by themselves. A host's atom between the sites, with an empty site beside it, has sometimes just swung aside by about 1 Å, with its bonds whole. A small v is a vacancy.", "notes_with_values_in_HSE06_unless_they_name_another_method": ["Some of these results are doubtful; see the notes after them."], "band_gap_eV": {"HSE06": 3.02, "DD-r²SCAN": 4.08, "HISS": 4.04, "r²SCAN": 1.79}, "level_above_valence_band_eV": {"HSE06": 1.83, "DD-r²SCAN": 2.55, "HISS": 2.49, "r²SCAN": 0.97}, "distance_between_the_minima_u½Å": {"HSE06": 3.68, "DD-r²SCAN": 3.84, "HISS": 3.98, "r²SCAN": 3.42}, "longest_move_of_an_atom_Å": {"HSE06": 0.24, "DD-r²SCAN": 0.25, "HISS": 0.25, "r²SCAN": 0.21}, "part_of_each_relaxation_energy_from_ions_beyond_the_cell_eV": 0.26, "states": [{"charge": 1, "net_spin_μB": 1, "structure_in_HSE06": "One N lies on a 4-fold site of O, with 2 Ga at 1.92 Å and 1 Zn at 1.95 Å. One F lies on a 4-fold site of O, with 1 Zn at 2.21 Å, 3 In at 2.29 to 2.30 Å and 3 O at 2.76 to 2.82 Å. Those two atoms are 2.87 Å apart.", "relaxation_energy_eV": {"HSE06": 1.08, "DD-r²SCAN": 1.23, "HISS": 1.32, "r²SCAN": 0.84}, "phonon_energy_meV": {"HSE06": 24, "DD-r²SCAN": 25, "HISS": 25, "r²SCAN": 22}, "Huang_Rhys_factor": {"HSE06": 38.0, "DD-r²SCAN": 43.0, "HISS": 46.0, "r²SCAN": 30.0}}, {"charge": 0, "net_spin_μB": 0, "structure_in_HSE06": "One N lies on a 4-fold site of O, with 2 Ga at 1.87 Å and 2 Zn at 1.91 to 2.11 Å. One F lies on a 4-fold site of O, with 1 Zn at 2.22 Å, 3 In at 2.28 Å and 3 O at 2.73 to 2.81 Å. Those two atoms are 3.05 Å apart.", "relaxation_energy_eV": {"HSE06": 1.18, "DD-r²SCAN": 1.26, "HISS": 1.32, "r²SCAN": 1.03}, "phonon_energy_meV": {"HSE06": 27, "DD-r²SCAN": 27, "HISS": 27, "r²SCAN": 27}, "Huang_Rhys_factor": {"HSE06": 38.0, "DD-r²SCAN": 41.0, "HISS": 43.0, "r²SCAN": 33.0}}], "electron_capture": {"reaction": "F_O–N_O(+1) + e⁻ → F_O–N_O(0)", "centre": "attractive", "energy_released_eV": {"HSE06": 1.19, "DD-r²SCAN": 1.54, "HISS": 1.55, "r²SCAN": 0.82}, "barrier_on_the_curves_eV": {"HSE06": 0.0, "DD-r²SCAN": 0.02, "HISS": 0.01, "r²SCAN": 0.01}, "Marcus's_barrier_eV": {"HSE06": 0.0, "DD-r²SCAN": 0.02, "HISS": 0.01, "r²SCAN": 0.0}, "emitted_light_eV": {"DD-r²SCAN": 0.28, "HISS": 0.23}, "absorbed_light_that_frees_the_carrier_eV": {"HSE06": 2.27, "DD-r²SCAN": 2.76, "HISS": 2.87, "r²SCAN": 1.66}, "direct_multiphonon_cross_section_at_300_K_cm²": {"HSE06": 1.7e-14, "DD-r²SCAN": 1.2e-14, "HISS": 1.5e-14, "r²SCAN": 9.3e-15}, "its_range_among_the_hybrids_in_decades": 0.2, "in_HSE06": {"coupling_eV_per_u½Å": 0.012, "coupling_taken_at": "F_O–N_O(0)", "Sommerfeld_factor_at_300_K": 6.9, "coefficient_at_300_K_cm³_per_s": 4.1e-07, "cross_section_cm²": {"150 K": 4.2e-14, "450 K": 1e-14}, "its_activation_energy_near_300_K_eV": -0.03}}, "hole_capture": {"reaction": "F_O–N_O(0) + h⁺ → F_O–N_O(+1)", "centre": "neutral", "energy_released_eV": {"HSE06": 1.83, "DD-r²SCAN": 2.55, "HISS": 2.49, "r²SCAN": 0.97}, "barrier_rests_on_an_extended_curve_in": "r²SCAN", "barrier_on_the_curves_eV": {"r²SCAN": 0.01}, "Marcus's_barrier_eV": {"HSE06": 0.11, "DD-r²SCAN": 0.34, "HISS": 0.26, "r²SCAN": 0.0}, "emitted_light_eV": {"HSE06": 0.75, "DD-r²SCAN": 1.32, "HISS": 1.17, "r²SCAN": 0.13}, "its_width_at_0_K_eV": {"HSE06": 0.42, "DD-r²SCAN": 0.45, "HISS": 0.46}, "absorbed_light_that_frees_the_carrier_eV": {"HSE06": 3.01, "DD-r²SCAN": 3.8, "HISS": 3.81}, "direct_multiphonon_cross_section_at_300_K_cm²": {"HSE06": 2.5e-17, "DD-r²SCAN": 5.8e-21, "HISS": 1.8e-19, "r²SCAN": 3.5e-15}, "its_range_among_the_hybrids_in_decades": 3.6, "in_HSE06": {"coupling_eV_per_u½Å": 0.0087, "coupling_taken_at": "F_O–N_O(+1)", "Sommerfeld_factor_at_300_K": 1.0, "coefficient_at_300_K_cm³_per_s": 2e-10, "cross_section_cm²": {"150 K": 1.3e-17, "450 K": 5.1e-17}, "its_activation_energy_near_300_K_eV": 0.04}}, "agreement_between_methods": {"the_level_lies": {"in the gap's upper half": "HSE06, DD-r²SCAN, HISS and r²SCAN"}, "the_lower_barrier_on_the_curves_is": {"the electron's": "HSE06, DD-r²SCAN and HISS", "neither, within 0.05 eV or both too high": "r²SCAN"}, "the_electron's_capture_is": {"inverted": "HSE06, DD-r²SCAN and HISS", "not inverted": "r²SCAN"}, "the_hole's_capture_is": {"inverted": "HSE06, DD-r²SCAN, HISS and r²SCAN"}, "range_of_λ_among_the_hybrids_as_percent_of_its_mean": 15}, "atoms_in_HSE06": {"orbital_that_takes_the_carrier": "By Löwdin's projections at x = 0.5 and one k-point, which can make like atoms differ, it has 70% on N1 (mostly p), and 1% on the half of the atoms that is furthest from the defect.", "bonds_and_near_distances_that_change_most_Å_from_+1_to_0": ["Zn2–N1 2.568 → 2.108", "Ga1–O3 2.205 → 2.380", "Ga2–O2 2.203 → 2.369", "Zn2–O7 1.935 → 2.065", "Zn2–O6 2.018 → 2.109", "O3–Zn3 1.982 → 1.927"], "columns": "atom | place at x = 0, in Å from the defect's middle | move to x = 1, in Å | moments at x = 0 and 1, in μB | Bader charges likewise", "nearest_atoms": ["N1 | -0.83 -0.48 1.06 | 0.01 0.00 0.23 | 0.75 0.00 | -1.19 -1.63", "F1 | 0.83 0.48 -1.06 | 0.02 0.01 -0.01 | 0.01 0.00 | -0.82 -0.82", "Ga1 | -0.81 -2.39 0.93 | 0.00 0.08 0.00 | 0.02 0.00 | 1.94 1.90", "Ga2 | -2.48 0.49 0.93 | 0.07 -0.04 0.01 | 0.02 0.00 | 1.94 1.90", "Zn1 | 0.86 0.49 1.14 | -0.03 -0.02 0.01 | 0.03 0.00 | 1.32 1.29", "In1 | 2.59 -0.50 -2.17 | 0.00 0.00 0.00 | 0.00 0.00 | 2.00 1.99", "In2 | -0.88 -0.51 -2.23 | 0.00 0.00 0.05 | 0.01 0.00 | 2.00 1.99", "In3 | 0.86 2.49 -2.17 | 0.00 -0.01 0.01 | 0.00 0.00 | 1.99 1.99", "Zn2 | -0.78 -0.45 3.63 | -0.03 -0.02 -0.23 | 0.03 0.00 | 1.34 1.33", "O1 | 2.49 1.44 -3.04 | 0.00 0.00 0.01 | 0.00 0.00 | -1.30 -1.30", "O2 | -2.44 0.45 3.13 | -0.10 0.05 0.17 | 0.03 0.00 | -1.33 -1.35", "O3 | -0.83 -2.35 3.13 | 0.00 -0.12 0.17 | 0.03 0.00 | -1.33 -1.35", "O4 | -0.81 -2.35 -1.03 | 0.00 -0.01 -0.01 | 0.02 0.00 | -1.32 -1.33", "O5 | -2.43 0.47 -1.04 | -0.01 0.00 0.00 | 0.02 0.00 | -1.32 -1.33", "O6 | 0.94 0.54 3.29 | 0.07 0.04 0.05 | 0.01 0.00 | -1.34 -1.35", "Zn3 | 0.87 -3.29 3.52 | 0.01 -0.02 0.00 | 0.00 0.00 | 1.36 1.36", "O7 | -0.74 -0.43 5.56 | 0.01 0.00 -0.11 | 0.00 0.00 | -1.31 -1.30"]}, "curves_in_HSE06": {"columns": "x | Q in u½Å | the cell's energy in eV above its own minimum, of F_O–N_O(+1) | of F_O–N_O(0). Brackets mark a point that the curve leaves out, as one charge's electrons are changing their state there or before it, and a dash one that wasn't obtained.", "points": ["-1.57 | -5.77 | 2.610 | (5.138)", "-1.17 | -4.31 | 1.412 | (3.764)", "-0.79 | -2.89 | 0.614 | 2.641", "-0.40 | -1.47 | 0.152 | 1.697", "0.00 | 0.00 | 0.000 | 0.917", "0.25 | 0.92 | 0.056 | 0.539", "0.50 | 1.84 | 0.218 | 0.253", "0.75 | 2.76 | 0.477 | 0.068", "1.00 | 3.68 | 0.824 | 0.000", "1.37 | 5.03 | 1.499 | 0.182", "1.65 | 6.06 | 2.220 | 0.653", "1.90 | 6.99 | (3.171) | 1.464", "2.13 | 7.83 | (4.461) | 2.678"]}, "host_crystal": {"primitive_cell_Å": ["6.6346 0.0248 0.0275", "-1.6479 2.8543 0.0000", "1.6985 0.9806 8.6074"], "supercell_matrix": [[-2, -3, 1], [0, 3, -1], [-1, -3, -1]], "nearest_image_Å": 13.2, "means_over_directions_in_r²SCAN": {"optical_permittivity": 4.05, "static_permittivity": 11.9, "mean_longitudinal_optical_phonon_meV": 70}, "masses_of_one_band_and_valley_in_HSE06": {"electron": {"density_of_states": 0.25, "harmonic_mean": 0.25}, "hole": {"density_of_states": 2.1, "harmonic_mean": 1.7}}}, "notes_on_the_results": {"notes_with_values_in_HSE06_unless_they_name_another_method": ["This F_O–N_O(0) lies 0.27 eV above the lowest that was found at that charge, which lies on site 1 of O's 4 kinds (2 Ga and 2 Zn at a mean 1.99 Å in the crystal) and site 3 of O's 4 kinds (2 Ga and 2 Zn at a mean 2.03 Å in the crystal). The level between the two charges' lowest states, which needs a change of site, is at 1.56 eV from the valence band's edge."]}, "run_times": ["HSE06 relaxation and search for lower electronic states in our DFT code, 4 runs (168 atoms): 24 to 32 s each on one H100.", "HSE06 in our DFT code: both charges' relaxations, the points of both curves, and the searches for lower electronic states (168 atoms): 223 s on one H100.", "HSE06 relaxation of the perfect supercell, and band edges in the primitive cell, in our DFT code (168 atoms): 20 s on one H200.", "HSE06 electron–phonon couplings with the band edges in our DFT code (168 atoms): 160 s on one H100.", "DD-r²SCAN in our DFT code: both charges' relaxations, the points of both curves, and the searches for lower electronic states (168 atoms): 330 s on one H100.", "DD-r²SCAN relaxation of the perfect supercell, and band edges in the primitive cell, in our DFT code (168 atoms): 20 s on one H200.", "HISS in our DFT code: both charges' relaxations, the points of both curves, and the searches for lower electronic states (168 atoms): 308 s on one H100.", "HISS relaxation of the perfect supercell, and band edges in the primitive cell, in our DFT code (168 atoms): 41 s on one H200.", "r²SCAN in our DFT code: both charges' relaxations, the points of both curves, and the searches for lower electronic states (168 atoms): 1,134 s on 32 vCPUs (Intel Xeon 6975P-C).", "r²SCAN relaxation of the perfect supercell, and band edges in the primitive cell, in our DFT code (168 atoms): 36 s on 32 vCPUs (AMD EPYC)."]}